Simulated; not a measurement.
{"formula": "Fr2PuO2Br4", "space_group": "P2_1/c", "property": "orbital make-up of the electronic states", "method": {"name": "r²SCAN+U (U = 1 eV on Pu), with Löwdin's projections of the states", "program": "dft", "known_error": "We haven't tested it with a U on an f shell, and without a U another choice of orbitals often changes a share by 10 to 60% of itself, and typically moves a centre by 0.1 eV, or by 0.3 for an early metal's d and 0.7 for a metal's p."}, "notes": ["The DFT code projects the states on free atoms' orbitals, made orthogonal by Löwdin's method, and our own script averages over energy, so counts and shares are approximate.", "A shell's centre is the mean energy of the middle 80% of its filled states, over all its element's atoms, and its marks are the means around their 10% and 90% points. Its count includes its share of the bonds, so a formally empty shell has one too.", "What a shell has below the lowest energy that is counted, as in the 2s bands of N, O and F, is left out, so its count can be short.", "Energies are from the valence-band top, and states are counted down to −12 eV. A shell may have gaps between its marks, so its centre is a mean and needn't be a level. Weight in a distant band can pull a mark far out, and the centre too.", "The U lowers the filled states of the shell that it acts on and raises the empty ones, so these figures depend on its size.", "In reality the 5f states of Pu are much changed by spin–orbit coupling and by correlation, which are left out, so their figures are only a rough guide.", "The shares of the highest filled and the lowest empty state are means over any states that are degenerate with them. Those within 0.3 eV can differ, since a flatter band nearby can outweigh that state.", "The rest of the states lies in shells that aren't named, such as most elements' outer s, or in no orbital, as between the atoms. Most metals' empty p shells aren't projected on, so their neighbours' counts and shares take in part of that weight.", "The d shell of Pu is wide enough to take in part of the neighbours' states, so its weight in the filled states can be too high.", "These states are calculated without spin–orbit coupling, which would split Br 4p.", "The remaining notes are on the crystal's structure and ground state.", "Nearly all the compounds of Fr from which the hull is built are copies of like elements' compounds, so a missing competing phase is likelier than usual.", "r²SCAN+U can choose the wrong magnetic order, or give one to a crystal that really has none."], "caution": "The crystal's structure or ground state is in some doubt; see the notes after the results.", "structure": {"cell": {"a": 6.521, "b": 9.986, "c": 10.248, "beta": 105.07}, "sites": [["Fr", "4e", 0.3176, 0.1139, 0.6577], ["Pu", "2a", 0, 0, 0], ["O", "4e", 0.1968, 0.0993, 0.9631], ["Br", "4e", 0.1596, 0.0603, 0.278], ["Br", "4e", 0.2581, 0.7316, 0.5275]], "relaxed_in": "r²SCAN+U (U = 1 eV on Pu)", "starting_structure": "a guess, made by putting other elements into another crystal's structure, with its cell estimated from like compounds, by learned potentials and a fit to DFT's volumes"}, "values": {"filled_shells": {"Pu 6d": {"electrons_per_atom": 1.7, "centre_eV": -3.0, "lower_mark_eV": -4.5, "upper_mark_eV": -1.1}, "Pu 5f": {"electrons_per_atom": 4.9, "centre_eV": -2.27, "lower_mark_eV": -3.5, "upper_mark_eV": -0.6}, "O 2p": {"electrons_per_atom": 4.1, "centre_eV": -3.71, "lower_mark_eV": -4.2, "upper_mark_eV": -2.6}, "Br 4p": {"electrons_per_atom": 5.5, "centre_eV": -0.78, "lower_mark_eV": -1.8, "upper_mark_eV": -0.2}}, "shares_within_0.3_eV_of_the_valence_band_top_percent": {"Br 4p": 92, "Pu 5f": 4, "O 2p": 2, "Pu 6d": 1, "the rest": 2}, "shares_within_0.3_eV_of_the_conduction_band_bottom_percent": {"Pu 5f": 88, "Br 4p": 11, "the rest": 1}, "shares_of_the_highest_filled_state_percent": {"Br 4p": 99, "the rest": 1}, "shares_of_the_lowest_empty_state_percent": {"Pu 5f": 88, "Br 4p": 11, "the rest": 2}, "other_spins_edge_below_the_valence_band_top_eV": 0.01, "other_spins_edge_above_the_conduction_band_bottom_eV": 0.38, "top_and_bottom_have_opposite_spins": false}, "ground_state": {"method": "r²SCAN+U", "program": "dft", "energy_above_hull_meV_per_atom": 89, "magnetic_order": "ferromagnetic", "kind_of_order_is_decided_in_this_method": false}, "notes_on_the_results": {"notes": ["The remaining notes are on the crystal's structure and ground state.", "The ground state's moments on plutonium are the spins alone, without the orbital moments that spin–orbit coupling brings. The real moments on plutonium, and their order, may be quite different, or they may vanish.", "The magnetic order is undecided, since the lowest states are too close to rank with confidence.", "The electrons with a U may settle in several states, and this is the lowest that a search found in this cell."]}, "run_times": {"this_property": ["r²SCAN+U single point with density of states (18 atoms, 36 k-points, 324-point k-mesh for the density of states, spin-polarised): 4.9 min on 16 vCPUs (Intel Xeon)."]}}